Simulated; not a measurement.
{"formula": "BaMgCr2O8", "space_group": "P-3m1", "property": "refractive index and optical absorption", "method": {"name": "r²SCAN by independent particles, moved to HSE06's gap, without excitons, local fields, phonons or spin–orbit coupling", "program": "dft", "known_error": "In our tests on 54 crystals with direct gaps over 1.2 eV, it missed the refractive index measured below the gap by 3% on average, while Abbe numbers were about a quarter too high, and absorption near the edge was often only half the measured."}, "notes": ["The chromate ion also absorbs light below this gap, by an excitation within the ion, so the gap is no edge of absorption. The onsets and the Abbe number are then too high, and the index too low.", "The onsets share the error of HSE06's gap. We have no test on chromates, and in our tests on 35 oxides of other early transition metals with wide gaps, HSE06 lay 1.0 eV above the measured edge of absorption on average.", "The remaining notes are on the crystal's structure and ground state.", "In a chromate or an alkali metal's vanadate, the gap in r²SCAN can be too wide, as four were by 15 to 23% in our tests."], "structure": {"cell": {"a": 5.441, "c": 7.231}, "sites": [["Ba", "1a", 0, 0, 0], ["Mg", "1b", 0, 0, 0.5], ["Cr", "2d", "1/3", "2/3", 0.2488], ["O", "2d", "1/3", "2/3", 0.0237], ["O", "6i", 0.1681, 0.8319, 0.3195]], "relaxed_in": "r²SCAN", "starting_structure": "a calculated one from the Alexandria database"}, "values": {"refractive_index_at_long_wavelengths": 1.96, "electronic_permittivity": 3.85, "refractive_index_at_589_nm": 2.03, "refractive_index_at_589_nm_by_polarisation": {"across c": 2.05, "along c": 2.01}, "birefringence_at_long_wavelengths": 0.022, "birefringence_at_589_nm": 0.032, "abbe_number": 18, "onset_of_direct_absorption_at_1_per_μm_eV": 4.15, "onset_above_band_gap_eV": 0.16, "onset_of_direct_absorption_at_10_per_μm_eV": 4.26, "direct_absorption_at_589_nm_per_μm": 0, "efficiency_of_an_ideal_solar_cell_0.5_μm_thick_by_direct_absorption_percent": 0.0}, "ground_state": {"method": "r²SCAN", "program": "dft", "energy_above_hull_meV_per_atom": 5, "magnetic_order": "none"}, "notes_on_the_results": {"notes": ["Every transition is moved up by 1.13 eV, which makes the least direct gap 3.99 eV, as in HSE06. That is also its band gap.", "The transition across r²SCAN's least direct gap, at Γ, is forbidden or nearly so: its Kane energy 2|p|²/m is under 0.01 eV. The first transition at that point whose mean Kane energy is 1 eV or more lies 0.94 eV higher.", "Some polarisation reaches 1 per μm at 4.13 eV, and at 4.34 eV all of them do, a spread of 0.22 eV. By axis, it is first reached at 4.13 eV across c and 4.34 eV along c.", "Up to 11 eV, the mean ε₂, smoothed, has 6 peaks, of which the lowest in energy and the most prominent are 5.7 at 4.6 eV, 4.6 at 6.6 eV, 5.1 at 8.1 eV and 4.2 at 8.8 eV."]}, "run_times": {"this_property": ["HSE06 single point with band energies (12 atoms, 72 k-points, bands at 1 k-point): 18 s on 16 vCPUs (AMD EPYC).", "r²SCAN single point with independent-particle optics, 2 runs (12 atoms, 100 k-points): 11 s (1 k-point for the optics, 36 empty bands) and 5.0 min (54 empty bands) on 4 vCPUs (AMD EPYC).", "Together these used 26 vCPU-minutes."]}}